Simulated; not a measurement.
{"formula": "LaMoN3", "space_group": "P2_1/m", "property": "Bader charges", "method": {"name": "r²SCAN, with Bader's analysis of the density", "program": "our DFT code", "known_error": "In our tests on over 100 crystals, our DFT code's and VASP's mean charges of an element differed by 0.01 e in the median, and by about 0.3 e at most, in perchlorates, where our DFT code's match a calculation with all the electrons."}, "notes": ["Sites are numbered by element in the order of the structure's list, and are given only where an element's atoms differ by 0.05 e or more.", "A Bader charge is not an oxidation state: in a salt it's usually smaller, and in an alloy it also counts how the atoms share the space.", "Our own script averages the atoms' charges, and gives any maximum of the density on a bond between two like atoms of a non-metal or metalloid to those atoms.", "The remaining notes are on the crystal's structure and ground state.", "The gap in r²SCAN is typically 20 to 30% too narrow, by our tests."], "values": {"mean_charges_e": {"La": 2.04, "Mo": 2.28, "N": -1.44}, "charges_of_unlike_sites_e": {"N1": -1.45, "N2": -1.39, "N3": -1.48}, "mean_basin_volumes_Å3": {"La": 20.9, "Mo": 11.4, "N": 17.4}}, "structure": {"cell": {"a": 5.816, "b": 3.893, "c": 7.88, "beta": 109.04}, "sites": [["La", "2e", 0.2452, 0.25, 0.191], ["Mo", "2e", 0.1437, 0.25, 0.6679], ["N", "2e", 0.0403, 0.25, 0.865], ["N", "2e", 0.4653, 0.25, 0.734], ["N", "2e", 0.9753, 0.25, 0.3901]], "relaxed_in": "r²SCAN", "starting_structure": "a calculated one from the Materials Project"}, "ground_state": {"method": "r²SCAN", "program": "our DFT code", "energy_above_hull_meV_per_atom": 31, "magnetic_order": "none"}, "notes_on_the_results": {"notes": ["The remaining notes are on the crystal's structure and ground state.", "The crystal lies 31 meV per atom above another structure of this formula, one from the Materials Project in space group C2/c."]}, "run_times": {"this_property": ["Our DFT code, r²SCAN single point with Bader charges (10 atoms, 240 k-points): 20 s on 4 vCPUs (AMD EPYC)."]}}